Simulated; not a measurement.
{"formula": "CaMgVF6", "space_group": "P-31c", "property": "effective masses", "method": {"name": "r²SCAN+U without spin–orbit coupling or phonons, as the bare bands' conductivity masses, averaged over each edge's carriers at 300 K", "program": "The DFT code and BoltzTraP2 26.3.1"}, "notes": ["A carrier's mass is the harmonic mean over directions.", "The distance to the next band is the least at one k-point, among the states within 0.1 eV of the edge.", "A density-of-states mass is that of one band with both spins which would hold as many carriers.", "The moments are held in their order, which a real crystal may have lost at 300 K. Another order, even of nearly the same energy, can halve or double a heavy mass.", "Values are capped at 50 mₑ. A heavier mass is only rough, and the interpolation's noise can make it far too light.", "These masses can depend strongly on the U, and with the same U two codes differed by a quarter in one of our tests. Real carriers in such a crystal may hop as small polarons, which are left out.", "The remaining notes are on the crystal's structure and ground state.", "In our tests on five chlorides and bromides, the gap in r²SCAN with a U was up to 1.5 eV too narrow. We have tested no fluoride, whose gap may be several eV too narrow.", "r²SCAN+U can choose the wrong magnetic order, or give one to a crystal that really has none."], "caution": "Some of these results are doubtful; see the notes after them.", "structure": {"cell": {"a": 5.296, "c": 9.635}, "sites": [["Ca", "2b", 0, 0, 0], ["Mg", "2c", "1/3", "2/3", 0.25], ["V", "2d", "2/3", "1/3", 0.25], ["F", "12i", 0.0139, 0.3563, 0.1379]], "relaxed_in": "r²SCAN+U (U = 1 eV on V)", "starting_structure": "a calculated one from the Alexandria database"}, "values": {"electron_mass_mₑ": 0.57, "electron_masses_by_direction_mₑ": {"in the ab plane": 0.56, "along c": 0.58}, "electron_density_of_states_mass_mₑ": 0.35, "effective_density_of_conduction_states_at_300_K_per_cm3": 5.3e+18, "conduction_bottom_at": "Γ", "distance_to_the_next_conduction_band_of_its_spin_eV": 1.16, "distance_to_the_conduction_bottom_of_the_other_spin_eV": 0.26, "hole_mass_mₑ": "over 50", "hole_masses_by_direction_mₑ": {"in the ab plane": "over 50", "along c": "over 50"}, "hole_density_of_states_mass_mₑ": 43, "effective_density_of_valence_states_at_300_K_per_cm3": 7e+21, "valence_top_at": "M", "distance_to_the_next_valence_band_of_its_spin_eV": 0.0, "distance_to_the_valence_top_of_the_other_spin_eV": "over 3"}, "ground_state": {"method": "r²SCAN+U", "program": "dft", "energy_above_hull_meV_per_atom": 31, "magnetic_order": "ferromagnetic", "kind_of_order_is_decided_in_this_method": false}, "notes_on_the_results": {"notes": ["Holes, whose edge lies at M: 130 mₑ in the ab plane and 170 along c, with a harmonic mean of 150. Their density-of-states mass, that of one band with both spins which would hold as many carriers as all their valleys do, is 42.6 mₑ. At the edge's own wavevector, the next band of its spin lies 0.02 eV lower. Among the states within 0.1 eV of the edge, that vertical distance falls to zero. The other spin's edge lies about 5.09 eV lower.", "A check of the slopes at some points suggests that the interpolation makes the holes about 8% too heavy.", "The remaining notes are on the crystal's structure and ground state.", "The magnetic order is undecided, since the lowest states are too close to rank with confidence.", "The gap depends on the order: in r²SCAN+U and on the same k-points, another state, with opposed spins and no net moment, has a gap that is 0.13 eV wider."], "on_the_method": {"known_error": "We have no test on magnets or on bands as narrow as its holes', whose masses depend strongly on the functional and the U, and whose real carriers often hop as small polarons."}}, "run_times": {"this_property": ["r²SCAN+U single point with band energies, 6 runs (18 atoms, 196 k-points, spin-polarised): from 10 s (bands at 1 k-point) to 51 s (bands at 320 k-points) on 16 vCPUs (AMD EPYC), summing to 2.1 min.", "BoltzTraP2, band interpolation and Boltzmann transport (18 atoms, 8 bands, 98 irreducible k-points): 6 s on 4 vCPUs (Intel Xeon).", "Together these used 35 vCPU-minutes."]}}